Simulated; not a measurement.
{"formula": "Ga4SiO8", "space_group": "C2/m", "property": "Seebeck coefficient against doping and temperature", "of": {"carriers": "holes"}, "method": {"name": "Boltzmann equation at a constant relaxation time, on HSE06's bands with spin–orbit coupling, as our own script fitted them to its levels and r²SCAN's", "program": "The DFT code and BoltzTraP2 26.3.1", "known_error": "In our only tests with gaps over 1 eV in r²SCAN, on three oxides and TiCoSb, whose gaps reach 2.2 eV, it fell short of all 14 measured coefficients, typically by a third."}, "notes": ["BoltzTraP2 interpolated the bands from 172 k-points that symmetry leaves distinct, and misses further points near the edges by about 1 meV.", "Each mass is that of one parabolic band with as many holes and the same conductivity or Seebeck coefficient.", "The values without an axis are for grains of all orientations side by side. In so low a symmetry the axes are the conductivity's principal ones, which are found anew at each doping and temperature.", "While one sign of carrier conducts, the coefficient depends on how the relaxation time changes with energy, and not on its length. The second set of values has scattering in proportion to the density of states, which in doped crystals missed measurements by more, nearly always falling short, and sometimes had the wrong sign.", "Doping only moves the Fermi level in the static crystal's bands, which is crude at 10²¹ per cm³. Phonon drag and polarons are left out, and whether the crystal can be so doped or so heated isn't calculated.", "The remaining notes are on the crystal's structure and ground state.", "The gap in r²SCAN is typically 20 to 30% too narrow, by our tests."], "caution": "Some of these results are doubtful; see the notes after them.", "values": {"net_doping_per_cm3": [1e+18, 1e+19, 1e+20, 1e+21], "seebeck_coefficient_microvolt_per_K": {"300 K": [719, 521, 323, 129], "600 K": [773, 574, 376, 177], "900 K": [805, 607, 409, 210]}, "seebeck_coefficient_with_scattering_by_density_of_states_microvolt_per_K": {"300 K": [700, 502, 307, 130], "600 K": [787, 589, 392, 200], "900 K": [820, 621, 423, 224]}, "seebeck_coefficient_by_axis_microvolt_per_K": {"best conducting": {"300 K": [743, 544, 346, 153], "600 K": [798, 600, 401, 200], "900 K": [824, 626, 427, 226]}, "second": {"300 K": [689, 490, 291, 85], "600 K": [719, 521, 321, 112], "900 K": [746, 548, 349, 147]}, "third": {"300 K": [710, 512, 316, 123], "600 K": [748, 549, 350, 144], "900 K": [786, 588, 389, 193]}}, "conductivity_over_relaxation_time_1e18_per_ohm_m_s": {"300 K": [0.005, 0.05, 0.49, 4.6], "600 K": [0.0043, 0.043, 0.43, 4.1], "900 K": [0.0039, 0.039, 0.39, 3.8]}, "conductivity_over_relaxation_time_by_axis_1e18_per_ohm_m_s": {"best conducting": {"300 K": [0.0081, 0.081, 0.81, 8.3], "600 K": [0.0085, 0.085, 0.85, 8.7], "900 K": [0.0087, 0.087, 0.87, 8.8]}, "second": {"300 K": [0.006, 0.06, 0.59, 4.6], "600 K": [0.0037, 0.037, 0.36, 2.9], "900 K": [0.0026, 0.026, 0.25, 2.1]}, "third": {"300 K": [0.00092, 0.0092, 0.09, 0.82], "600 K": [0.0007, 0.007, 0.069, 0.62], "900 K": [0.00057, 0.0057, 0.056, 0.51]}}, "fermi_level_below_the_valence_band_top_eV": {"300 K": [-0.16, -0.1, -0.04, 0.04], "600 K": [-0.36, -0.25, -0.12, 0.01], "900 K": [-0.58, -0.4, -0.22, -0.02]}, "conductivity_mass_in_electron_masses": {"300 K": [5.6, 5.6, 5.7, 6.2], "600 K": [6.6, 6.6, 6.6, 7.0], "900 K": [7.1, 7.1, 7.2, 7.4]}, "seebeck_mass_in_electron_masses": {"300 K": [5.7, 5.7, 5.7, 5.0], "600 K": [4.3, 4.3, 4.3, 3.9], "900 K": [3.7, 3.7, 3.7, 3.5]}, "highest_power_factor_over_relaxation_time_1e10_W_per_m_K2_s": {"300 K": 8.3, "600 K": 13, "900 K": 17}, "doping_at_that_power_factor_per_cm3": {"300 K": 6e+20, "600 K": 9e+20, "900 K": 1e+21}, "seebeck_coefficient_at_that_power_factor_microvolt_per_K": {"300 K": 176, "600 K": 183, "900 K": 210}, "gap_of_these_bands_eV": 4.59}, "structure": {"cell": {"a": 12.291, "b": 2.942, "c": 9.311, "beta": 126.2}, "sites": [["Ga", "4i", 0.2435, 0, 0.6434], ["Ga", "4i", 0.461, 0, 0.2774], ["Si", "2a", 0, 0, 0], ["O", "4i", 0.1156, 0, 0.7031], ["O", "4i", 0.1523, 0, 0.2066], ["O", "4i", 0.3544, 0, 0.5367], ["O", "4i", 0.4447, 0, 0.0681]], "relaxed_in": "r²SCAN", "starting_structure": "a calculated one from the Alexandria database"}, "ground_state": {"method": "r²SCAN", "program": "dft", "energy_above_hull_meV_per_atom": 65, "magnetic_order": "none"}, "notes_on_the_results": {"notes": ["The holes are so heavy that they may hop rather than move in bands, which the calculation assumes.", "The bands are r²SCAN's, corrected by a fit to HSE06's own levels at 43 k-points. Near the edges the fit misses a point that is left out of it by about 3 meV, on average.", "The bands have a gap of 4.59 eV, against a gap of 3.41 eV in r²SCAN with spin–orbit coupling.", "Within 0.3 eV of their top, the valence bands have maxima at the zone-boundary point k = (1, 0, −0.5) (one valley). Here k is in the reciprocal axes of the conventional cell. Valleys with a barrier of under 15 meV between them count as one.", "The highest power factor is sought among the dopings of 10¹⁷ to 10²¹ per cm³ that give the coefficient the carriers' own sign, and leave the Fermi level within 0.5 eV of the gap. At 900 K it is still rising at one of those limits."]}, "run_times": {"this_property": ["r²SCAN+SOC single point with band energies, 5 runs (13 atoms, 81 k-points): from 8 s (bands at 4 k-points) to 17 s (bands at 88 k-points) on 16 vCPUs (AMD EPYC), summing to 64 s.", "Gaussian-process model of a hybrid's correction to the bands, 3 runs: 1 s each on 4 vCPUs (AMD EPYC), summing to 3 s.", "HSE06+SOC single point with band energies, 2 runs (13 atoms, 36 k-points, light settings): 45 s (bands at 12 k-points) and 51 s (bands at 18 k-points) on 16 vCPUs (AMD EPYC).", "BoltzTraP2, band interpolation and Boltzmann transport (13 atoms, 8 bands, 172 irreducible k-points): 8 s on 4 vCPUs (AMD EPYC).", "BoltzTraP2, band interpolation and search for valleys (13 atoms, 8 bands, 172 irreducible k-points): 4 s on 4 vCPUs (AMD EPYC).", "Together these used 44 vCPU-minutes."]}}